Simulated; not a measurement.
{"formula": "C29H35NO6", "space_group": "P1", "property": "Bader charges", "method": {"name": "r²SCAN+rVV10, with Bader's analysis of the density", "program": "our DFT code", "known_error": "In our tests on over 100 crystals, our DFT code's and VASP's mean charges of an element differed by 0.01 e in the median, and by about 0.3 e at most, in perchlorates, where our DFT code's match a calculation with all the electrons."}, "notes": ["Sites are numbered by element in the order of the structure's list, and are given only where an element's atoms differ by 0.05 e or more.", "A Bader charge is not an oxidation state: in a salt it's usually smaller, and in an alloy it also counts how the atoms share the space.", "Our own script averages the atoms' charges, and gives any maximum of the density on a bond between two like atoms of a non-metal or metalloid to those atoms.", "The remaining notes are on the crystal's structure and ground state.", "In a crystal of molecules, the gap in r²SCAN+rVV10 was typically 35 to 45% narrower than by G₀W₀ in our tests."], "structure": {"cell": {"a": 5.687, "b": 9.931, "c": 12.221, "alpha": 113.1, "beta": 91.66, "gamma": 96.35}, "sites": [["C", "1a", 0, 0, 0], ["C", "1a", -0.0029, 0.6361, 0.7239], ["C", "1a", 0.02, 0.5878, 0.0583], ["C", "1a", 0.0446, 0.3642, 0.5446], ["C", "1a", 0.1144, 0.76, 0.4152], ["C", "1a", 0.2003, 0.619, 0.6614], ["C", "1a", 0.2234, 0.4825, 0.572], ["C", "1a", 0.2769, 0.5593, 0.059], ["C", "1a", 0.3053, 0.4348, 0.0989], ["C", "1a", 0.3107, 0.0906, 0.7717], ["C", "1a", 0.3605, 0.1393, 0.6816], ["C", "1a", 0.3778, 0.5296, 0.9391], ["C", "1a", 0.3942, 0.1472, 0.2647], ["C", "1a", 0.4519, 0.8168, 0.1484], ["C", "1a", 0.4813, 0.1182, 0.8646], ["C", "1a", 0.5488, 0.1735, 0.4701], ["C", "1a", 0.5846, 0.2138, 0.681], ["C", "1a", 0.5886, 0.2023, 0.3632], ["C", "1a", 0.6144, 0.0717, 0.2454], ["C", "1a", 0.6513, 0.254, 0.5809], ["C", "1a", 0.7007, 0.1972, 0.8675], ["C", "1a", 0.7434, 0.5935, 0.4031], ["C", "1a", 0.752, 0.2438, 0.7767], ["C", "1a", 0.7699, 0.9048, 0.3205], ["C", "1a", 0.7717, 0.1034, 0.1611], ["C", "1a", 0.7889, 0.8583, 0.5489], ["C", "1a", 0.8196, 0.5177, 0.6977], ["C", "1a", 0.8489, 0.751, 0.4281], ["C", "1a", 0.8403, 0.3803, 0.607], ["H", "1a", -0.0003, 0.6814, 0.035], ["H", "1a", 0.0637, 0.2573, 0.4757], ["H", "1a", 0.1057, 0.1081, 0.0294], ["H", "1a", 0.1134, 0.9137, 0.9739], ["H", "1a", 0.1536, 0.6982, 0.3235], ["H", "1a", 0.1993, 0.8732, 0.4438], ["H", "1a", 0.1358, 0.0334, 0.7701], ["H", "1a", 0.1907, 0.7102, 0.471], ["H", "1a", 0.2029, 0.3333, 0.0354], ["H", "1a", 0.2389, 0.4587, 0.1866], ["H", "1a", 0.2239, 0.121, 0.6116], ["H", "1a", 0.2361, 0.0845, 0.2766], ["H", "1a", 0.3011, 0.4197, 0.8757], ["H", "1a", 0.3402, 0.7113, 0.6831], ["H", "1a", 0.3823, 0.4672, 0.5241], ["H", "1a", 0.3386, 0.6104, 0.9039], ["H", "1a", 0.3721, 0.2131, 0.2136], ["H", "1a", 0.444, 0.0811, 0.9355], ["H", "1a", 0.4176, 0.0792, 0.4572], ["H", "1a", 0.4909, 0.4171, 0.1025], ["H", "1a", 0.5693, 0.5301, 0.9472], ["H", "1a", 0.5503, 0.5849, 0.4022], ["H", "1a", 0.5972, 0.8492, 0.5556], ["H", "1a", 0.6627, 0.531, 0.7474], ["H", "1a", 0.7035, 0.3016, 0.3733], ["H", "1a", 0.7902, 0.5167, 0.3169], ["H", "1a", 0.812, 0.5622, 0.4729], ["H", "1a", 0.8305, 0.2228, 0.9419], ["H", "1a", 0.8707, 0.8316, 0.6185], ["H", "1a", 0.8547, 0.9719, 0.5639], ["H", "1a", 0.8702, 0.9863, 0.9277], ["H", "1a", 0.9254, 0.3025, 0.7785], ["H", "1a", 0.9153, 0.4894, 0.9916], ["H", "1a", 0.9488, 0.6071, 0.1444], ["H", "1a", 0.9774, 0.7417, 0.794], ["O", "1a", 0.3683, 0.8478, 0.0704], ["O", "1a", 0.4227, 0.6867, 0.1549], ["O", "1a", 0.7164, 0.7809, 0.3352], ["O", "1a", 0.7955, 0.2201, 0.1497], ["O", "1a", 0.8767, 0.9865, 0.0968], ["O", "1a", 0.9415, 0.9971, 0.3661], ["N", "1a", 0.5965, 0.9261, 0.2454]], "relaxed_in": "r²SCAN+rVV10", "starting_structure": "a measured one from the Crystallography Open Database"}, "values": {"mean_charges_e": {"C": 0.24, "H": 0.04, "O": -1.19, "N": -1.2}, "charges_of_unlike_sites_e": {"C1": 0.42, "C2": -0.05, "C3": -0.03, "C4": -0.05, "C5": -0.02, "C6": -0.05, "C7": -0.04, "C8": 0.43, "C9": -0.01, "C10": -0.05, "C11": -0.05, "C12": -0.03, "C13": -0.05, "C14": 2.13, "C15": -0.05, "C16": -0.02, "C17": -0.01, "C18": -0.01, "C19": 0.36, "C20": 0.0, "C21": -0.05, "C22": -0.02, "C23": -0.05, "C24": 2.13, "C25": 1.67, "C26": -0.02, "C27": -0.05, "C28": 0.43, "C29": -0.03, "H1": 0.04, "H2": 0.09, "H3": 0.05, "H4": 0.1, "H5": 0.03, "H6": 0.03, "H7": 0.04, "H8": 0.02, "H9": 0.01, "H10": 0.02, "H11": 0.05, "H12": 0.12, "H13": 0.02, "H14": 0.04, "H15": 0.05, "H16": 0.04, "H17": 0.08, "H18": 0.05, "H19": 0.05, "H20": 0.04, "H21": 0.02, "H22": 0.02, "H23": 0.02, "H24": 0.06, "H25": 0.08, "H26": 0.04, "H27": 0.03, "H28": 0.06, "H29": 0.02, "H30": 0.03, "H31": 0.04, "H32": 0.05, "H33": 0.02, "H34": 0.02, "H35": 0.04, "O1": -1.24, "O2": -1.14, "O3": -1.14, "O4": -1.24, "O5": -1.15, "O6": -1.25}, "mean_basin_volumes_Å3": {"C": 9.4, "H": 6.7, "O": 15.3, "N": 10.8}}, "ground_state": {"method": "r²SCAN+rVV10", "program": "our DFT code", "energy_above_hull_meV_per_atom": 164, "magnetic_order": "none"}, "notes_on_the_results": {"notes": ["The basins leave out 3% of the cell, where the density is under 0.001 electrons per bohr³.", "The remaining notes are on the crystal's structure and ground state.", "Its volume ends 6% smaller than in the measured structure from which it began. The calculation leaves out thermal and zero-point expansion."]}, "run_times": {"this_property": ["Our DFT code, r²SCAN+rVV10 single point with Bader charges (71 atoms, 72 k-points): 65 s on 16 vCPUs (AMD EPYC)."]}}